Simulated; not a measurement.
{"series": "Si on Al in GaAlAs₂", "what_changes": "the dopant's concentration, and with it the shape of its ordered array", "about": "These values are gathered from the members' own records, and the series may have further members that aren't given here. A pair of members is compared in the methods that have both. The methods disagree on it if two put it in opposite orders, each by more than any stated margin, and it's otherwise too close to tell if one is within that margin. Signs are counted likewise. A percentage is null where the mean size is within the margin. Agreement between methods doesn't show that they're right.", "quantities": [{"quantity": "free electrons for each dopant, with holes negative", "methods_and_checks": ["Plane-wave PAW calculations in VASP 6.6.1 (our patched build) of ordered supercells with the undoped lattice, on r²SCAN's structures (with rVV10 in a layered host), with no spin–orbit coupling. Our own script unfolds their bands onto the host's."], "members": [{"member": "3.12% of the Al sites (3.4×10²⁰ cm⁻³)", "r²SCAN": 1.0, "TASK": 1.0, "LAK": 1.0}, {"member": "6.25% of the Al sites (6.8×10²⁰ cm⁻³)", "HSE06": 1.0, "r²SCAN": 1.0, "TASK": 1.0, "LAK": 1.0}, {"member": "12.5% of the Al sites (1.4×10²¹ cm⁻³)", "HSE06": 1.0, "r²SCAN": 1.0, "TASK": 1.0, "LAK": 1.0}], "agreement": {"margin": 0.15, "all methods": {"on_each_member's_sign": {"agree": 3, "disagree": 0}, "on_each_pair's_order": {"agree": 0, "disagree": 0, "too_close_to_tell": 3}}, "TASK against r²SCAN": {"on_each_member's_sign": {"agree": 3, "disagree": 0}, "on_each_pair's_order": {"agree": 0, "disagree": 0, "too_close_to_tell": 3}, "mean_difference": 0.0, "mean_absolute_difference_as_percent_of_the_mean_size": 0.0, "mean_absolute_difference_in_changes_between_members_as_percent_of_their_mean_size": null}, "LAK against r²SCAN": {"on_each_member's_sign": {"agree": 3, "disagree": 0}, "on_each_pair's_order": {"agree": 0, "disagree": 0, "too_close_to_tell": 3}, "mean_difference": 0.0, "mean_absolute_difference_as_percent_of_the_mean_size": 0.0, "mean_absolute_difference_in_changes_between_members_as_percent_of_their_mean_size": null}, "HSE06 against r²SCAN": {"on_each_member's_sign": {"agree": 2, "disagree": 0}, "on_each_pair's_order": {"agree": 0, "disagree": 0, "too_close_to_tell": 1}, "mean_difference": 0.0, "mean_absolute_difference_as_percent_of_the_mean_size": 0.0, "mean_absolute_difference_in_changes_between_members_as_percent_of_their_mean_size": null}}}, {"quantity": "the change in the gap between the host's band edges, at the undoped lattice, in eV", "methods_and_checks": ["Plane-wave PAW calculations in VASP 6.6.1 (our patched build) of ordered supercells with the undoped lattice, on r²SCAN's structures (with rVV10 in a layered host), with no spin–orbit coupling. Our own script unfolds their bands onto the host's. None of these functionals has the carriers' dynamical screening, which narrows a real doped crystal's gap, and only the hybrid has part of their exchange. The gap's narrowing by carriers missed our check: for Si in β-Ga₂O₃ and Zn in GaAs, HSE06 gave only about 12% of that inferred from measurements, and the meta-GGAs about 5%. For 11 isovalent dopants in tetrahedral hosts and In₂O₃, HSE06's change of gap, with the lattice free, always had the measured sign, and a median error of 0.02 eV, or 18% (15 to 34% in the meta-GGAs). It missed our check on the differences between one host's dopants. The array's shape matters. For 147 dopants in two shapes of cell, scaled to one concentration, r²SCAN's change of gap differed by a median of 0.012 eV (28% of it), and for one in ten by over 0.04 eV, or more than its own size. The edges are the host's own, at Γ and at R, and each is the mean of any states that the dopant splits, at one k-point of the cell. Its own states, a split-off one or another valley may lie further into the gap."], "members": [{"member": "3.12% of the Al sites (3.4×10²⁰ cm⁻³)", "r²SCAN": -0.017, "TASK": -0.026, "LAK": -0.022}, {"member": "6.25% of the Al sites (6.8×10²⁰ cm⁻³)", "HSE06": -0.031, "r²SCAN": -0.016, "TASK": -0.034, "LAK": -0.024}, {"member": "12.5% of the Al sites (1.4×10²¹ cm⁻³)", "HSE06": -0.025, "r²SCAN": -0.015, "TASK": -0.044, "LAK": -0.026}], "agreement": {"margin": 0.01, "all methods": {"on_each_member's_sign": {"agree": 3, "disagree": 0}, "on_each_pair's_order": {"agree": 0, "disagree": 0, "too_close_to_tell": 3}}, "TASK against r²SCAN": {"on_each_member's_sign": {"agree": 3, "disagree": 0}, "on_each_pair's_order": {"agree": 0, "disagree": 0, "too_close_to_tell": 3}, "mean_difference": -0.0187, "mean_absolute_difference_as_percent_of_the_mean_size": 116.7, "mean_absolute_difference_in_changes_between_members_as_percent_of_their_mean_size": null}, "LAK against r²SCAN": {"on_each_member's_sign": {"agree": 3, "disagree": 0}, "on_each_pair's_order": {"agree": 0, "disagree": 0, "too_close_to_tell": 3}, "mean_difference": -0.008, "mean_absolute_difference_as_percent_of_the_mean_size": 50.0, "mean_absolute_difference_in_changes_between_members_as_percent_of_their_mean_size": null}, "HSE06 against r²SCAN": {"on_each_member's_sign": {"agree": 2, "disagree": 0}, "on_each_pair's_order": {"agree": 0, "disagree": 0, "too_close_to_tell": 1}, "mean_difference": -0.0125, "mean_absolute_difference_as_percent_of_the_mean_size": 80.6, "mean_absolute_difference_in_changes_between_members_as_percent_of_their_mean_size": null}}}, {"quantity": "the Fermi level's depth into the conduction band, in eV", "methods_and_checks": ["Plane-wave PAW calculations in VASP 6.6.1 (our patched build) of ordered supercells with the undoped lattice, on r²SCAN's structures (with rVV10 in a layered host), with no spin–orbit coupling. Our own script unfolds their bands onto the host's. The rise of the absorption edge, or of the Fermi level over the valence edge, missed our check: for 10 donors in oxides and GaN, HSE06's was always above the measured one, by a median of 0.24 eV, or 82%, and the meta-GGAs' by 0.23 to 0.29 eV. It had the right order in 39 of the 41 pairs of one lab's samples that differ by over 0.05 eV. Between two shapes of cell, for 120 donors and acceptors in r²SCAN, the dopant's effect on the Fermi level differed by a median of 0.006 eV (2% of its depth), and for one in ten by over 0.04 eV (9%). Its effect on the mass differed by under 4% of the mass for nine in ten."], "members": [{"member": "3.12% of the Al sites (3.4×10²⁰ cm⁻³)", "r²SCAN": 0.349, "TASK": 0.361, "LAK": 0.305}, {"member": "6.25% of the Al sites (6.8×10²⁰ cm⁻³)", "HSE06": 0.388, "r²SCAN": 0.423, "TASK": 0.447, "LAK": 0.375}, {"member": "12.5% of the Al sites (1.4×10²¹ cm⁻³)", "HSE06": 0.457, "r²SCAN": 0.5, "TASK": 0.543, "LAK": 0.444}], "agreement": {"margin": 0.03, "all methods": {"on_each_member's_sign": {"agree": 3, "disagree": 0}, "on_each_pair's_order": {"agree": 3, "disagree": 0}}, "TASK against r²SCAN": {"on_each_member's_sign": {"agree": 3, "disagree": 0}, "on_each_pair's_order": {"agree": 3, "disagree": 0}, "mean_difference": 0.0263, "mean_absolute_difference_as_percent_of_the_mean_size": 6.2, "mean_absolute_difference_in_changes_between_members_as_percent_of_their_mean_size": 20.5}, "LAK against r²SCAN": {"on_each_member's_sign": {"agree": 3, "disagree": 0}, "on_each_pair's_order": {"agree": 3, "disagree": 0}, "mean_difference": -0.0493, "mean_absolute_difference_as_percent_of_the_mean_size": 11.6, "mean_absolute_difference_in_changes_between_members_as_percent_of_their_mean_size": 7.9}, "HSE06 against r²SCAN": {"on_each_member's_sign": {"agree": 2, "disagree": 0}, "on_each_pair's_order": {"agree": 1, "disagree": 0}, "mean_difference": -0.039, "mean_absolute_difference_as_percent_of_the_mean_size": 8.5, "mean_absolute_difference_in_changes_between_members_as_percent_of_their_mean_size": 10.4}}}, {"quantity": "the electrons' optical mass, in free electron masses", "methods_and_checks": ["Plane-wave PAW calculations in VASP 6.6.1 (our patched build) of ordered supercells with the undoped lattice, on r²SCAN's structures (with rVV10 in a layered host), with no spin–orbit coupling. Our own script unfolds their bands onto the host's. The masses missed our check against measured plasma energies: for 10 pairs of host and dopant, HSE06's median error was 32%, and the meta-GGAs' 19 to 34%. In HSE06, Mo in In₂O₃ got no mass, and counts as a miss. P in Ge was within 1%, Sn in In₂O₃ about 10% too light, C in GaAs 45% too heavy, and Nb in SrTiO₃ 65% too light. Two labs' masses for Al in ZnO themselves differ by a factor of 1.8. Between two shapes of cell, for 120 donors and acceptors in r²SCAN, the dopant's effect on the Fermi level differed by a median of 0.006 eV (2% of its depth), and for one in ten by over 0.04 eV (9%). Its effect on the mass differed by under 4% of the mass for nine in ten."], "members": [{"member": "3.12% of the Al sites (3.4×10²⁰ cm⁻³)", "r²SCAN": 0.277, "TASK": 0.284, "LAK": 0.31}, {"member": "6.25% of the Al sites (6.8×10²⁰ cm⁻³)", "HSE06": 0.328, "r²SCAN": 0.34, "TASK": 0.357, "LAK": 0.367}, {"member": "12.5% of the Al sites (1.4×10²¹ cm⁻³)", "HSE06": 0.361, "r²SCAN": 0.372, "TASK": 0.386, "LAK": 0.393}], "agreement": {"margin": 0.03, "all methods": {"on_each_member's_sign": {"agree": 3, "disagree": 0}, "on_each_pair's_order": {"agree": 2, "disagree": 0, "too_close_to_tell": 1}}, "TASK against r²SCAN": {"on_each_member's_sign": {"agree": 3, "disagree": 0}, "on_each_pair's_order": {"agree": 2, "disagree": 0, "too_close_to_tell": 1}, "mean_difference": 0.0127, "mean_absolute_difference_as_percent_of_the_mean_size": 3.8, "mean_absolute_difference_in_changes_between_members_as_percent_of_their_mean_size": 10.5}, "LAK against r²SCAN": {"on_each_member's_sign": {"agree": 3, "disagree": 0}, "on_each_pair's_order": {"agree": 2, "disagree": 0, "too_close_to_tell": 1}, "mean_difference": 0.027, "mean_absolute_difference_as_percent_of_the_mean_size": 8.2, "mean_absolute_difference_in_changes_between_members_as_percent_of_their_mean_size": 12.6}, "HSE06 against r²SCAN": {"on_each_member's_sign": {"agree": 2, "disagree": 0}, "on_each_pair's_order": {"agree": 1, "disagree": 0}, "mean_difference": -0.0115, "mean_absolute_difference_as_percent_of_the_mean_size": 3.2, "mean_absolute_difference_in_changes_between_members_as_percent_of_their_mean_size": 3.1}}}, {"quantity": "the electrons' optical mass over that of the undoped host's rigid bands with as many, less one, in %", "methods_and_checks": ["Plane-wave PAW calculations in VASP 6.6.1 (our patched build) of ordered supercells with the undoped lattice, on r²SCAN's structures (with rVV10 in a layered host), with no spin–orbit coupling. Our own script unfolds their bands onto the host's. Between two shapes of cell, for 120 donors and acceptors in r²SCAN, the dopant's effect on the Fermi level differed by a median of 0.006 eV (2% of its depth), and for one in ten by over 0.04 eV (9%). Its effect on the mass differed by under 4% of the mass for nine in ten."], "members": [{"member": "3.12% of the Al sites (3.4×10²⁰ cm⁻³)", "r²SCAN": 1.0, "TASK": 2.0, "LAK": 0.0}, {"member": "6.25% of the Al sites (6.8×10²⁰ cm⁻³)", "HSE06": 1.0, "r²SCAN": 4.0, "TASK": 6.0, "LAK": 4.0}, {"member": "12.5% of the Al sites (1.4×10²¹ cm⁻³)", "HSE06": 2.0, "r²SCAN": 2.0, "TASK": 1.0, "LAK": 2.0}], "agreement": {"margin": 8.0, "all methods": {"on_each_member's_sign": {"agree": 0, "disagree": 0, "too_close_to_tell": 3}, "on_each_pair's_order": {"agree": 0, "disagree": 0, "too_close_to_tell": 3}}, "TASK against r²SCAN": {"on_each_member's_sign": {"agree": 0, "disagree": 0, "too_close_to_tell": 3}, "on_each_pair's_order": {"agree": 0, "disagree": 0, "too_close_to_tell": 3}, "mean_difference": 0.667, "mean_absolute_difference_as_percent_of_the_mean_size": null, "mean_absolute_difference_in_changes_between_members_as_percent_of_their_mean_size": null}, "LAK against r²SCAN": {"on_each_member's_sign": {"agree": 0, "disagree": 0, "too_close_to_tell": 3}, "on_each_pair's_order": {"agree": 0, "disagree": 0, "too_close_to_tell": 3}, "mean_difference": -0.333, "mean_absolute_difference_as_percent_of_the_mean_size": null, "mean_absolute_difference_in_changes_between_members_as_percent_of_their_mean_size": null}, "HSE06 against r²SCAN": {"on_each_member's_sign": {"agree": 0, "disagree": 0, "too_close_to_tell": 2}, "on_each_pair's_order": {"agree": 0, "disagree": 0, "too_close_to_tell": 1}, "mean_difference": -1.5, "mean_absolute_difference_as_percent_of_the_mean_size": null, "mean_absolute_difference_in_changes_between_members_as_percent_of_their_mean_size": null}}}, {"quantity": "the rise of the vertical absorption edge with electrons, at the undoped lattice, in eV", "methods_and_checks": ["Plane-wave PAW calculations in VASP 6.6.1 (our patched build) of ordered supercells with the undoped lattice, on r²SCAN's structures (with rVV10 in a layered host), with no spin–orbit coupling. Our own script unfolds their bands onto the host's. None of these functionals has the carriers' dynamical screening, which narrows a real doped crystal's gap, and only the hybrid has part of their exchange. The rise of the absorption edge, or of the Fermi level over the valence edge, missed our check: for 10 donors in oxides and GaN, HSE06's was always above the measured one, by a median of 0.24 eV, or 82%, and the meta-GGAs' by 0.23 to 0.29 eV. It had the right order in 39 of the 41 pairs of one lab's samples that differ by over 0.05 eV."], "members": [{"member": "3.12% of the Al sites (3.4×10²⁰ cm⁻³)", "r²SCAN": 0.271, "LAK": 0.149}, {"member": "6.25% of the Al sites (6.8×10²⁰ cm⁻³)", "HSE06": 0.31, "r²SCAN": 0.336, "LAK": 0.21}, {"member": "12.5% of the Al sites (1.4×10²¹ cm⁻³)", "HSE06": 0.391, "r²SCAN": 0.421, "LAK": 0.284}], "agreement": {"margin": 0.03, "all methods": {"on_each_member's_sign": {"agree": 3, "disagree": 0}, "on_each_pair's_order": {"agree": 3, "disagree": 0}}, "LAK against r²SCAN": {"on_each_member's_sign": {"agree": 3, "disagree": 0}, "on_each_pair's_order": {"agree": 3, "disagree": 0}, "mean_difference": -0.128, "mean_absolute_difference_as_percent_of_the_mean_size": 37.5, "mean_absolute_difference_in_changes_between_members_as_percent_of_their_mean_size": 10.0}, "HSE06 against r²SCAN": {"on_each_member's_sign": {"agree": 2, "disagree": 0}, "on_each_pair's_order": {"agree": 1, "disagree": 0}, "mean_difference": -0.028, "mean_absolute_difference_as_percent_of_the_mean_size": 7.4, "mean_absolute_difference_in_changes_between_members_as_percent_of_their_mean_size": 4.7}}}, {"quantity": "the change in the gap once the lattice is free, in eV", "methods_and_checks": ["Plane-wave PAW calculations in VASP 6.6.1 (our patched build) of ordered supercells with the undoped lattice, on r²SCAN's structures (with rVV10 in a layered host), with no spin–orbit coupling. Our own script unfolds their bands onto the host's. None of these functionals has the carriers' dynamical screening, which narrows a real doped crystal's gap, and only the hybrid has part of their exchange. The gap's narrowing by carriers missed our check: for Si in β-Ga₂O₃ and Zn in GaAs, HSE06 gave only about 12% of that inferred from measurements, and the meta-GGAs about 5%. For 11 isovalent dopants in tetrahedral hosts and In₂O₃, HSE06's change of gap, with the lattice free, always had the measured sign, and a median error of 0.02 eV, or 18% (15 to 34% in the meta-GGAs). It missed our check on the differences between one host's dopants. The array's shape matters. For 147 dopants in two shapes of cell, scaled to one concentration, r²SCAN's change of gap differed by a median of 0.012 eV (28% of it), and for one in ten by over 0.04 eV, or more than its own size. The edges are the host's own, at Γ and at R, and each is the mean of any states that the dopant splits, at one k-point of the cell. Its own states, a split-off one or another valley may lie further into the gap. To that is added the undoped host's change of gap, in r²SCAN, under the strain that would free the doped cell."], "members": [{"member": "6.25% of the Al sites (6.8×10²⁰ cm⁻³)", "HSE06": -0.033, "r²SCAN": -0.018, "TASK": -0.036, "LAK": -0.026}, {"member": "12.5% of the Al sites (1.4×10²¹ cm⁻³)", "HSE06": -0.023, "r²SCAN": -0.013, "TASK": -0.042, "LAK": -0.024}], "agreement": {"margin": 0.01, "all methods": {"on_each_member's_sign": {"agree": 2, "disagree": 0}, "on_each_pair's_order": {"agree": 0, "disagree": 0, "too_close_to_tell": 1}}, "r²SCAN against HSE06": {"on_each_member's_sign": {"agree": 2, "disagree": 0}, "on_each_pair's_order": {"agree": 0, "disagree": 0, "too_close_to_tell": 1}, "mean_difference": 0.0125, "mean_absolute_difference_as_percent_of_the_mean_size": 44.6, "mean_absolute_difference_in_changes_between_members_as_percent_of_their_mean_size": 50.0}, "TASK against HSE06": {"on_each_member's_sign": {"agree": 2, "disagree": 0}, "on_each_pair's_order": {"agree": 0, "disagree": 0, "too_close_to_tell": 1}, "mean_difference": -0.011, "mean_absolute_difference_as_percent_of_the_mean_size": 39.3, "mean_absolute_difference_in_changes_between_members_as_percent_of_their_mean_size": 160.0}, "LAK against HSE06": {"on_each_member's_sign": {"agree": 2, "disagree": 0}, "on_each_pair's_order": {"agree": 0, "disagree": 0, "too_close_to_tell": 1}, "mean_difference": 0.003, "mean_absolute_difference_as_percent_of_the_mean_size": 14.3, "mean_absolute_difference_in_changes_between_members_as_percent_of_their_mean_size": 80.0}}}, {"quantity": "the lattice's mean linear strain over the dopants' density, in Å³", "methods_and_checks": ["r²SCAN in VASP 6.6.1 (our patched build): the stress of an ordered supercell, relaxed at the undoped lattice, over the host's stiffness. Against measured lattices, for 17 dopants in Si, Ge, diamond, GaAs, GaSb and two oxides, the median error in the strain over the dopants' density was 0.25 Å³, or 9%, with every sign right, which passed our check. In those oxides, Nb's in SrTiO₃ was 1% too large, and Sn's in In₂O₃ 37% too small. It has no layered host. "], "members": [{"member": "6.25% of the Al sites (6.8×10²⁰ cm⁻³)", "r²SCAN": 0.02}, {"member": "12.5% of the Al sites (1.4×10²¹ cm⁻³)", "r²SCAN": -0.43}]}]}